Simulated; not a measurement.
{"formula": "AgNpO2(SeO3)", "space_group": "P-1", "property": "relaxed structure and formation energy", "method": {"name": "r²SCAN+U (U = 1 eV on Np)", "program": "dft", "known_error": "On 18 oxides and halides of Np and Pu in our tests, each left out of the fit of its elements' energies, it missed measured formation enthalpies by 0.04 eV per atom on average, but, partly against estimated enthalpies, it put some halides 0.05 to 0.27 too low."}, "notes": ["A learned potential took the relaxation's first steps, and DFT finished it. No distortion of lower symmetry was looked for, except any that an order of spins or orbitals brings, so the crystal may be unstable against one.", "The values with spin–orbit coupling rest on a further run, with no atom moved and the spins started along c. All the others leave it out.", "The hull is built from a list of measured and predicted phases of these elements, in the same method. Most of those were relaxed by a learned potential and then loosely by DFT, which in a few left the potential's cell as it was.", "The energies of the metals with a U, and of O₂, F₂ and Cl₂, each have a shift that is fitted to measured formation enthalpies.", "A label such as Ag1 counts that element's sites, in the structure's order.", "The formation energy is relative to fcc Ag, Np's fitted energy, trigonal Se and O₂'s fitted energy.", "The moments on neptunium are the spins alone, without the orbital moment, which opposes the spin and is usually as large or larger. The real moments on neptunium, and their order, may be quite different, or they may vanish.", "Neptunium has no stable isotope, so this crystal is radioactive.", "The formation energy isn't corrected for spin–orbit coupling.", "In our tests on NpO₂ and PuO₂, the gap in r²SCAN+U was 0.9 to 1.4 eV too narrow (against the measured gaps in McCleskey et al., J. Appl. Phys. 113, 013515, 2013).", "With spin–orbit coupling a gap in r²SCAN+U is usually too narrow, so it needn't be nearer the real one than the gap without.", "r²SCAN+U can choose the wrong magnetic order, or give one to a crystal that really has none."], "caution": "Some of these results are doubtful; see the notes after them.", "values": {"formation_energy_eV_per_atom": -1.841, "energy_above_hull_meV_per_atom": 0, "band_gap_eV": 2.48, "gap_is_direct": false, "least_direct_gap_eV": 2.52, "density_g_per_cm3": 7.02, "volume_Å3_per_atom": 14.89, "magnetic_order": "ferromagnetic", "kind_of_order_is_decided_in_this_method": true, "net_moment_μB_per_formula_unit": 2.0, "band_gap_with_spin_orbit_eV": 2.35, "dimensions_of_bonding": 3, "is_polar": false, "nearest_neighbours_Å": {"Se–O": 1.68, "Np–O": 1.85, "Ag–O": 2.33}, "neighbours": {"Ag1": "6 O at 2.33 to 2.86 Å [1 more O at 3.02 Å]", "Ag2": "5 O at 2.36 to 2.68 Å and 1 Ag at 2.84 Å [1 more O at 3.03 Å]", "Np1 and Np2": "7 O (2 at 1.85 to 1.88 and 5 at 2.40 to 2.54 Å, the nearest two 177 to 178° apart) [distorted NpO₇ pentagonal bipyramid]", "Se1 and Se2": "3 O at 1.68 to 1.73 Å [SeO₃ trigonal pyramid]", "O1": "1 Se at 1.70 Å, 1 Np at 2.47 Å and 2 Ag at 2.49 and 2.86 Å", "O2": "1 Se at 1.68 Å and 1 Np at 2.41 Å", "O3, O4 and O5": "1 Se at 1.72 to 1.73 Å, 2 Ag at 2.33 to 2.63 Å and 1 Np at 2.40 to 2.47 Å", "O6": "1 Se at 1.71 Å, 1 Np at 2.42 Å and 1 Ag at 2.54 Å", "O7 and O9": "2 Np (1 at 1.87 to 1.88 and 1 at 2.48 to 2.54 Å) and 1 Ag at 2.53 to 2.68 Å", "O8 and O10": "2 Np (1 at 1.85 to 1.86 and 1 at 2.43 to 2.49 Å) (154 to 163° apart)"}, "shortest_distances_of_other_pairs_Å": {"Ag–Se": 3.14, "Ag–Np": 3.59}, "lowest_mixture_of_other_formulas": [{"formula": "Np3O4(SeO3)3", "space_group": "Pbca", "share_of_atoms": 0.396, "formation_energy_eV_per_atom": -2.22, "structure_is_from": "the Materials Project"}, {"formula": "Ag2SeO3", "space_group": "P2_1/c", "share_of_atoms": 0.312, "formation_energy_eV_per_atom": -0.635, "structure_is_from": "the Materials Project"}, {"formula": "Np2O5", "space_group": "C2/c", "share_of_atoms": 0.219, "formation_energy_eV_per_atom": -3.232, "structure_is_from": "the Materials Project"}, {"formula": "Ag2SeO4", "space_group": "Fddd", "share_of_atoms": 0.073, "formation_energy_eV_per_atom": -0.624, "structure_is_from": "the Materials Project"}], "energy_above_that_mixture_meV_per_atom": -11}, "measured": ["Measured at 193 K: a = 7.107 Å, b = 8.350 Å, c = 8.355 Å, α = 89.35°, β = 77.03° and γ = 76.56° (Albrecht-Schmitt et al., Inorganic Chemistry, 2003; COD 4313777). The relaxed volume is 1.5% larger. In the measured cell, the relaxed fractional coordinates put every atom within 0.08 Å of its measured place. One Ag atom's nearest Ag in the measured crystal lies at 2.91 Å, and in the relaxed one those two lie 2.84 Å apart. Either the calculation or the measurement may be at fault, since published coordinates are often much less sure than the cell.", "Measured: volume 14.67 Å³/atom (193 K, diffraction)."], "structure": {"cell": {"a": 7.157, "b": 8.39, "c": 8.369, "alpha": 89.42, "beta": 77, "gamma": 76.95}, "sites": [["Ag", "2i", 0.1089, 0.0974, 0.1024], ["Ag", "2i", 0.1893, 0.0228, 0.5038], ["Np", "2i", 0.3827, 0.2842, 0.7637], ["Np", "2i", 0.495, 0.7575, 0.7573], ["Se", "2i", 0.0921, 0.6319, 0.6169], ["Se", "2i", 0.1515, 0.7156, 0.1556], ["O", "2i", 0.0859, 0.1782, 0.7737], ["O", "2i", 0.1095, 0.5162, 0.7806], ["O", "2i", 0.1476, 0.2555, 0.3291], ["O", "2i", 0.1996, 0.7854, 0.6591], ["O", "2i", 0.2172, 0.8315, 0.9894], ["O", "2i", 0.261, 0.7905, 0.2901], ["O", "2i", 0.3606, 0.2622, 0.9898], ["O", "2i", 0.41, 0.3002, 0.5381], ["O", "2i", 0.4789, 0.9815, 0.723], ["O", "2i", 0.4952, 0.4634, 0.2176]], "relaxed_in": "r²SCAN+U (U = 1 eV on Np)", "before_relaxation": {"source": "a measured one from the Crystallography Open Database", "space_group": "P-1", "cell": {"a": 7.107, "b": 8.35, "c": 8.355, "alpha": 89.35, "beta": 77.03, "gamma": 76.56}, "sites": [["Ag", "2i", 0.1135, 0.0943, 0.1027], ["Ag", "2i", 0.1931, 0.0262, 0.5084], ["Np", "2i", 0.3852, 0.2809, 0.7642], ["Np", "2i", 0.4969, 0.7539, 0.7583], ["Se", "2i", 0.0937, 0.6329, 0.6165], ["Se", "2i", 0.1505, 0.7143, 0.1535], ["O", "2i", 0.0885, 0.1779, 0.7808], ["O", "2i", 0.1131, 0.5169, 0.7792], ["O", "2i", 0.1477, 0.2559, 0.3307], ["O", "2i", 0.2007, 0.7856, 0.658], ["O", "2i", 0.218, 0.8255, 0.9845], ["O", "2i", 0.257, 0.7942, 0.2863], ["O", "2i", 0.3653, 0.2632, 0.9916], ["O", "2i", 0.4107, 0.2911, 0.5372], ["O", "2i", 0.478, 0.9798, 0.7301], ["O", "2i", 0.4889, 0.4697, 0.2221]]}}, "notes_on_the_results": {"notes": ["Through its 6 O, Ag1 shares edges with 1 Ag, 3 Np and 2 Se, and corners with 3 Ag (Ag–O–Ag 94 to 135°), 1 Np and 1 Se. Through its 5 O, Ag2 shares edges with 2 Np, and corners with 3 Ag (Ag–O–Ag 94 to 135°), 2 Np and 4 Se. Through its 7 O, Np1 shares edges with 2 Ag, and corners with 1 Ag, 4 Np and 3 Se. Through its 7 O, Np2 shares edges with 3 Ag, and corners with 2 Ag, 4 Np and 3 Se. Through its 3 O, Se1 shares an edge with 1 Ag, and corners with 2 Ag and 3 Np. Through its 3 O, Se2 shares an edge with 1 Ag, and corners with 3 Ag and 3 Np.", "Another structure of this formula, a measured one (COD 4313776) in space group P2_1/c, lies 14 meV per atom above the crystal.", "The relaxed crystal is itself among the listed phases, one from the Materials Project, and the Materials Project or the COD lists a sample in its space group.", "Occupations of the f shells' natural orbitals, out of 1 for each spin, with U = 1 eV on Np: Np1, majority 0.99 × 2, 0.51, 0.22, 0.21, 0.04, 0.03 and minority 0.40, 0.16 × 2, 0.04 × 2, 0.01 × 2; Np2, majority 0.99 × 2, 0.51, 0.21 × 2, 0.04, 0.03 and minority 0.40, 0.16 × 2, 0.04 × 2, 0.01 × 2. These 5f orbitals are found without spin–orbit coupling, which would mix them, so the real states are combinations of them.", "The electrons with a U may settle in several states, and this is the lowest that a search found in this cell.", "The band gap is indirect, from the zone-boundary point k = (0.5, 0, 0) to the zone-boundary point k = (0.5, 0.5, 0.5). Both edges of the gap belong to the majority spin. The least direct gap within one spin lies at a point near k = (0.57, 0.12, 0.4). Here k is in the reciprocal axes of the conventional cell.", "Its band edges weren't searched for again with spin–orbit coupling, so its gap with that may be too wide."]}, "run_times": {"relaxation_and_ground_state": ["The learned potential PET-OMat, first guess at the structure, which DFT may not use (32 atoms): 18 s on 4 vCPUs (AMD EPYC).", "r²SCAN+U single point, 48 runs: from 18 s (32 atoms, 12 k-points, spin-polarised, light settings) to 14 min (32 atoms, 96 k-points, spin-polarised) on 16 vCPUs (AMD EPYC), summing to 1.8 h.", "r²SCAN+U single point, 6 runs (spin-polarised): from 10 min (32 atoms, 96 k-points) to 37 min (64 atoms, 48 k-points) on 32 vCPUs, summing to 2.5 h.", "r²SCAN+U search for the lowest filling of the orbitals, 2 runs (32 atoms, 8 k-points, spin-polarised, light settings): 6.8 to 17 min each on 4 vCPUs (AMD EPYC).", "r²SCAN+U relaxation (32 atoms, 24 k-points, spin-polarised, 12 steps): 13 min on 16 vCPUs (AMD EPYC).", "r²SCAN+U single point, with its SCF unconverged, 2 runs (64 atoms, 48 k-points, spin-polarised): 31 to 63 min each on 16 vCPUs (AMD EPYC).", "r²SCAN+U single point with band energies, 4 runs (32 atoms, spin-polarised): from 73 s (12 k-points, bands at 23 k-points) to 4.8 min (96 k-points, bands at 109 k-points) on 16 vCPUs (AMD EPYC), summing to 13 min.", "r²SCAN+U+SOC single point with band energies (32 atoms, 12 k-points, bands at 23 k-points): 8.6 min on 16 vCPUs (AMD EPYC).", "Together these used 145 vCPU-hours."]}}